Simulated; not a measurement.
{"formula": "Ag2CdSnTe2Se2", "space_group": "Fmm2", "property": "point defect", "of": {"defect": "Te vacancy"}, "method": {"name": "HSE06 supercell at one k-point, with the atoms held where r²SCAN+rVV10 left them after a search in PBEsol, and corrected for its size", "program": "VASP 6.6.1, with our DFT code for the band gap and the permittivities, and pydefect 0.10.1 for the correction", "known_error": "Seven anion vacancies' levels were 0.5 eV from measured ones on average; those tests had no host whose gap r²SCAN closes."}, "notes": ["The remaining notes are on the crystal's structure and ground state.", "r²SCAN+rVV10 puts Cu's and Ag's filled d levels too high, so such a compound's gap is typically 0.6 to 1.1 eV too narrow, and can close."], "caution": "Some of these results are doubtful; see the notes after them.", "structure": {"cell": {"a": 8.651, "b": 8.917, "c": 12.577}, "sites": [["Ag", "8b", 0.25, 0.25, 0], ["Cd", "4a", 0, 0, 0.227], ["Sn", "4a", 0, 0, 0.733], ["Te", "8c", 0, 0.2483, 0.8635], ["Se", "8d", 0.2396, 0, 0.6099]], "relaxed_in": "r²SCAN+rVV10", "starting_structure": "a calculated one from the Open Quantum Materials Database"}, "values": {"host_band_gap_eV": 0.41, "stable_charges": [0], "further_charges_may_be_stable": true, "transition_levels": []}, "ground_state": {"method": "r²SCAN+rVV10", "program": "our DFT code", "energy_above_hull_meV_per_atom": 49, "magnetic_order": "none"}, "notes_on_the_results": {"notes": ["Charges from +2 to 0 were calculated, in a supercell of 48 atoms whose images lie 11.7 Å apart. There, at one mean-value k-point, away from Γ, VASP relaxed six defect structures with PBEsol, and then, with r²SCAN+rVV10, the best at each charge that the defect held. A relaxation stops, often at its first step in the second functional, once it is predicted to gain under 4 meV more in the first or 8 meV in the second, and that gain is counted. One that runs out of steps may have up to 50 meV left. The size correction (after Kumagai and Oba) uses a static permittivity taken as 11.0 to 12.8 by axis. In our DFT code's perturbation theory with r²SCAN a polar vibration is too near zero in frequency to fix the permittivity, and that vibration is taken as real and very soft. That functional gives this crystal next to no gap, so the permittivity is a rough one, from a coarse k-mesh that avoids the points of high symmetry.", "VASP then ran HSE06 on one of the defect's structures and on the perfect cell, with the atoms held. Those are the states that were stable in r²SCAN or might become so, and the hybrid hasn't tested any other charge. The valence-band top is the perfect cell's highest level, moved by r²SCAN's step from its k-point to the true top, and the gap of 0.4 eV is HSE06's by our DFT code. Spin–orbit coupling is left out, and may narrow that gap by up to a few tenths of an eV.", "The defect is neutral at every Fermi level, with no level found in the gap. No positive state was found to be stable in the gap. No negative state was found to be stable in the gap.", "Counting from the valence-band top, the study from r²SCAN+rVV10's energies, in the same gap, has no level in the gap.", "At a charge of 0, its 2 nearest Ag (at first 2.76 Å away) move about 0.55 Å outwards, its nearest Sn (at first 2.76 Å away) moves about 0.6 Å inwards, and its nearest Cd (at first 2.83 Å away) moves about 0.6 Å outwards.", "No run was made at a negative charge, since the search stops where PBEsol shows no level of the defect's own for more electrons, so such a state isn't ruled out.", "In r²SCAN+rVV10 the crystal's bands meet or nearly do, so its step to the valence-band top is rough."]}, "run_times": {"this_property": ["Our DFT code, r²SCAN single point, 2 runs (8 atoms): 10 s (45 k-points) and 53 s (400 k-points) on 4 vCPUs (AMD EPYC).", "Our DFT code, r²SCAN single point with band energies, 2 runs (8 atoms, 200 k-points): 23 s (bands at 161 k-points) and 35 s (bands at 504 k-points) on 16 vCPUs (AMD EPYC).", "Our DFT code, r²SCAN single point with band energies, 2 runs (8 atoms): 9 s (75 k-points, bands at 4 k-points) and 30 s (200 k-points, bands at 12 k-points) on 4 vCPUs.", "Our DFT code, HSE06 single point with band energies, 2 runs (8 atoms, 75 k-points, bands at 4 k-points): 94 s to 2.6 min each on 16 vCPUs (AMD EPYC).", "Our DFT code, HSE06 single point (8 atoms, 75 k-points): 74 s on 16 vCPUs (AMD EPYC).", "Our DFT code, r²SCAN DFPT permittivity and Born charges with their ground state (8 atoms, 32 k-points): 7.1 min on 4 vCPUs (Intel Xeon 6975P-C).", "Our DFT code, r²SCAN DFPT Γ-point phonons with their ground state (8 atoms, 32 k-points): 37 min on 4 vCPUs (Intel Xeon 6975P-C).", "pydefect, finite-size charge corrections, 3 runs: 2 s each on 4 vCPUs, summing to 6 s.", "Its runs, timed or not, include those on the perfect crystal, and the semilocal search for the defect's structures."]}}